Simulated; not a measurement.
{"formula": "Ta", "space_group": "Pm-3n", "property": "relaxed structure and formation energy", "method": {"name": "r²SCAN", "program": "dft", "known_error": "On elements in our tests, it missed measured volumes by 1.5% on average. Its competing phases and elements may have used one too. Put on one zero, their energies agreed within 0.13 meV per atom in nine of ten, but about one magnetic run in fifty ended in another state."}, "notes": ["A learned potential took the relaxation's first steps, and DFT finished it. No distortion of lower symmetry was looked for, except any that an order of spins or orbitals brings, so the crystal may be unstable against one.", "The values with spin–orbit coupling rest on a further run, with no atom moved. All the others leave it out.", "The hull is built from a list of measured and predicted phases of these elements, in the same method. Most of those were relaxed by a learned potential and then loosely by DFT, which in a few left the potential's cell as it was.", "In our tests the cohesive energies of 22 transition metals missed by 0.4 eV per atom on average, and a compound carries its elements' errors in proportion.", "The states at the Fermi level are averaged over about 0.1 eV.", "A label such as Ta1 counts that element's sites, in the structure's order.", "The formation energy is relative to bcc Ta."], "structure": {"cell": {"a": 5.289}, "sites": [["Ta", "2a", 0, 0, 0], ["Ta", "6c", 0.25, 0, 0.5]], "relaxed_in": "r²SCAN", "before_relaxation": {"source": "a calculated one from the Open Quantum Materials Database", "space_group": "Pm-3n", "cell": {"a": 5.308}, "sites": [["Ta", "2a", 0, 0, 0], ["Ta", "6c", 0.25, 0, 0.5]]}}, "values": {"formation_energy_eV_per_atom": 0.016, "energy_above_hull_meV_per_atom": 26, "cohesive_energy_eV_per_atom": 7.94, "band_gap_eV": 0.0, "states_at_fermi_level_per_eV_per_atom": 0.48, "unenhanced_sommerfeld_coefficient_mJ_per_K2_per_mol_of_atoms": 1.13, "density_g_per_cm3": 16.24, "volume_Å3_per_atom": 18.5, "magnetic_order": "none", "formation_energy_with_spin_orbit_eV_per_atom": 0.013, "band_gap_with_spin_orbit_eV": 0.0, "states_at_fermi_level_with_spin_orbit_per_eV_per_atom": 0.5, "dimensions_of_bonding": 3, "is_polar": false, "nearest_neighbours_Å": {"Ta–Ta": 2.64}, "neighbours": {"Ta1": "12 Ta at 2.96 Å [icosahedron]", "Ta2": "14 Ta (2 at 2.64, 4 at 2.96 and 8 at 3.24 Å)"}}, "measured": ["Measured on Ta (Im-3m): Sommerfeld coefficient 6.15 mJ/(K²·mol of atoms).", "Measured on Ta (cubic, Im-3m): Sommerfeld coefficient 5.7 mJ/(K²·mol of atoms).", "Measured on Ta (bcc, Im-3m): Sommerfeld coefficient 5.9 mJ/(K²·mol of atoms).", "Measured on Ta (Im-3m): band gap 0 eV (a metal, no gap).", "Measured on Ta (bcc, Im-3m): cohesive energy 8.1 eV per atom.", "Measured on Ta (Im-3m): cohesive energy 185 kcal/mol, or 8.02 eV per atom (heat of atomization).", "Measured on Ta (Im-3m): cohesive energy 8.1 eV per atom (0 K).", "Measured on Ta (cubic, Im-3m): density 16.6 g/cm³.", "Measured on Ta (Im-3m): density 16.654 g/cm³ (given as specific gravity).", "Measured on Ta (Im-3m): density 16.6 g/cm³ (bulk).", "Measured on Ta (P-421m): volume 18.41 Å³/atom (diffraction).", "Measured on Ta (P-421m): volume 18.34 Å³/atom (diffraction)."], "notes_on_the_results": {"notes": ["The crystal lies 26 meV per atom above another structure of this formula, a measured one (COD 2105715) in space group P-42_1m. That structure has a formation energy of −0.010 eV per atom and 18.4 Å³ per atom, and is listed with 30 atoms in its primitive cell. On its own mesh of k-points, that structure's gap is zero in r²SCAN.", "No lower state came from starting with parallel spins."]}, "run_times": {"relaxation_and_ground_state": ["The learned potential PET-MAD, first guess at the structure, which DFT may not use (8 atoms): 12 s on 4 vCPUs (AMD EPYC).", "r²SCAN single point, 4 runs (8 atoms): from 6 s (256 k-points, light settings) to 9 s (686 k-points) on 4 vCPUs (AMD EPYC), summing to 31 s.", "r²SCAN relaxation (8 atoms, 256 k-points, 4 steps): 7 s on 4 vCPUs (AMD EPYC).", "r²SCAN single point with band energies, 2 runs (8 atoms, 500 k-points, bands at 68 k-points): 11 to 12 s each on 4 vCPUs (AMD EPYC).", "r²SCAN single point with density of states (8 atoms, 128 k-points, 1,024-point k-mesh for the density of states): 8 s on 4 vCPUs (AMD EPYC).", "r²SCAN+SOC single point with density of states (8 atoms, 128 k-points, 1,024-point k-mesh for the density of states): 10 s on 16 vCPUs (AMD EPYC).", "Together these used 8.1 vCPU-minutes."]}}